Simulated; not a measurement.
{"title": "A matched pair for the selective deposition of HfO₂: HfCl₄, with FC₆H₄NH₂ as the inhibitor, on W(110) and on Si₃N₄", "precursor": "HfCl₄ [hafnium tetrachloride]", "inhibitor": "FC₆H₄NH₂ [4-fluoroaniline]", "series": ["Selective deposition: HfCl₄ [hafnium tetrachloride], after each inhibitor, on two surfaces. The first is bare W(110), and the second is amorphous Si₃N₄ with 4.3 NH₂ and 4.3 NH per nm²"], "method": "Plane-wave PAW DFT, on periodic slabs. Learned potentials quenched any glass and proposed the poses and paths, and r²SCAN+rVV10 refined the lowest, so it gives the structures, bond lengths and charges. The other functionals' energies are single points on those structures, with hybrids only where the slab has a gap. A lower pose or path may exist, and only a few sorts of first reaction were searched. On a layer those were up to three sorts at what is left of the surface, and one attack on the inhibitor.", "known_errors": "Such calculations failed our test of whether they predict a measured selectivity. A kinetic rule, which we fixed beforehand, turned their energies into a call of growth on one surface, on the other, or with no selectivity. It was right for 22 of 50 published cases (44%), where always saying “no selectivity” is right for 25. Of the 25 selective cases it got 6 and had 3 backwards, and it called 9 of the other 25 selective. Where all the functionals agreed it was right for 19 of 38. On 24 further cases it got 11, as does that same guess. This tests the slabs, the energies and that rule together, and says nothing of any one energy's accuracy. The simpler comparisons of rates that are given here weren't tested themselves, and neither they nor the methods' agreement should be read as a forecast of whether or where a film grows. Each surface is one small, ideal patch, which is taken to stay as it is. A rate is that of the most reactive site that was found, however scarce, so a face with few such sites can seem as reactive as one with many. Steps, grain boundaries, dirt, later reactions, the precursor's decomposition in the gas and the growth of nuclei are left out, so a ratio of first steps' rates isn't a film's selectivity. This method's transition states missed our check against measurements: r²SCAN+rVV10 put 18 of 19, mostly of small molecules on silicon and metals, lower against the gas than experiments do, and was off by 0.38 eV on average (76% of their mean size, or 3.7 decades in a rate at 250 °C), and rev-vdW-DF2 by 0.30 eV (59%). A second check judged r²SCAN+rVV10's mean errors by pass marks that we fixed beforehand. Its measurements are mostly of small molecules, and its desorptions mostly of weakly bound ones, near 200 K. The 55 free-energy barriers to desorption from metals were 22% off, mostly too high, which passes, but is no better than guessing one value for all (rev-vdW-DF2 was 30% off, mostly too low, and misses). Without Au and Ag r²SCAN+rVV10's error is 32%, which would miss. The 31 on bare oxides and graphite were 18% off, which passes (rev-vdW-DF2 was 29% off, and misses). The 20 prefactors of desorption were 1.5 decades off, mostly too high, which only just passes, but is no better than guessing one value for all. The 16 free-energy barriers to a first reaction on metals were 26% off, mostly too low, which misses (rev-vdW-DF2 was 26% off, mostly too low, and misses). The 14 free-energy barriers to a layer's decomposition on metals were 51% off, mostly too high, which misses, and is no better than guessing one value for all (rev-vdW-DF2 was 50% off, and misses). The worst was four times too high, in a perfect layer that left its fragments no free site, and 3 more layers gave no value. The 10 chances that a precursor reacts at a collision were 4.2 decades off, too high in 8, which misses, and is no better than guessing one value for all (rev-vdW-DF2 was 4.0 decades off, too high in 8, and misses). About half of those references are our estimates from the dose that saturates a face, whereas the calculation is for its best site. The 12 chances that H₂ or CH₄ reacts at a collision with a metal were 1.6 decades off, too high in 12, which passes (rev-vdW-DF2 was 1.0 decades off, too high in 10, and passes). The 43 full layers' densities were 27% off, which misses. On metals the outcome was right for 42 of 43 molecules that react on heating, and 18 of 27 that leave whole, which misses. Another 5 of its slowest cases hadn't ended. No rate was checked for a precursor of Mo, Ru or Hf, on a native oxide, or for any precursor on a layer. The Si₃N₄ slab isn't in its lowest form. The values here count from the slab as it was prepared, unless they say otherwise.", "definitions": "Energies are electronic ones, in eV, with no zero-point term. A binding energy, a top and a reaction energy count from the surface and the molecule apart, and are negative where they lie lower. A reaction's top is its highest saddle, or what stands in for one, and its products may lie higher still. Its barrier is that top above the whole molecule's bound state, as it's given. No barrier was searched between that state and the gas or a path's start, so the desorption barrier is taken as the binding's size. A reaction's values are those of the site where its path was followed, and its product may lie lower at another. A table of the fastest reaction's rates takes each method's own fastest at each temperature. But on a layer each reaction's way in from the gas was followed too, and gives the top where it's the harder step. A star marks what is bound to the surface, and ·H a molecule or ligand that has taken up a hydrogen.", "rates": {"about": "Rates are by transition-state theory, from each named method's energies on r²SCAN+rVV10's structures, with a value for each temperature. The spread is the range of the methods' logarithms. rev-vdW-DF2 and optB88-vdW are close kin, so their agreement shows little. Gases are ideal, with their translation, rigid rotation, symmetry number and spin. Calculated vibrations are r²SCAN+rVV10's harmonic ones, of the whole molecule and of the surface's light atoms that it engages. A small imaginary one counts as real, and any under 50 cm⁻¹ is raised to that. Vibrations from the clean face are r²SCAN+rVV10's harmonic ones for the same sort of state without the inhibitor, so they leave out any entropy that crowding takes. Estimated vibrations come from a rule of ours, which turns a gas's rigid motions into soft vibrations and is fitted to calculated ones, so their prefactors are only typical ones. On 919 calculated states, most of them outside that fit, it misses the free energy's thermal part by 12% on average (about 13-fold in a rate at 280 °C), and by far more with bulky ligands, so it's shifted to match a like calculated state where there is one. Every site is taken to cover 0.2 nm², to match the calculated one, to ignore its neighbours and to trap each molecule that strikes it while it's empty. Desorption follows from that by detailed balance. “At once” marks a constant over kT/h, about 10¹³ s⁻¹, where this theory fails and no spread is given. A reaction's rate is how fast an unreacted site is converted for good, if that were its only reaction. A product can fall back until its by-product leaves, or until a further step uses it up, which is assumed to take a second. Only the time that a site spends unreacted is counted, so a rate can exceed that step's. An H atom that splits off an arriving molecule on a metal is assumed not to return. The rate includes the wait for a molecule, so it can't exceed the collisions, and methods that all reach that limit may still differ on the barrier. Tunnelling, other conformers and a weakly bound molecule's free gliding are left out, so the spread isn't the whole error. These are single steps on an ideal face, and not rates of growth.", "celsius": [150, 250, 350], "pressures_Pa": {"precursor": 10, "inhibitor": 100}}, "surfaces": {"W(110)": {"is": "bare W(110)", "work_function_eV": {"r²SCAN+rVV10": 4.99}}, "Si₃N₄": {"is": "amorphous Si₃N₄ with 4.3 NH₂ and 4.3 NH per nm²", "note": "This is one patch of 1.2 nm² of one glass, whose sites differ from each other and from other patches'. Its top has tetrahedra that share an edge, which may be unusually reactive.", "slab's_band_edges_from_the_vacuum_eV": {"r²SCAN+rVV10": {"highest_filled": -4.53, "lowest_empty": -0.76}, "HSE06-D3(BJ)": {"highest_filled": -5.15, "lowest_empty": -0.75}}}}, "precursor_on_the_clean_surfaces": {"W(110)": {"cell": "1.13 nm², 64 atoms before the gas, 3×3 k-points and 510 eV", "whole_molecule": {"held_by": "4 bonds between its Hf and the face's W and 3 bonds between its Cl and the face's W", "shortest_distances_Å": {"its Hf to the face's W": 2.76, "its Cl to the face's W": 2.51}, "its_most_stretched_bond": "Hf–Cl, by 10%", "bader_charge_of_the_bound_molecule_e": -0.65, "binding_energy_eV": {"r²SCAN+rVV10": -3.09, "rev-vdW-DF2": -2.74, "optB88-vdW": -2.7, "spread": "0.39 eV (13%)"}, "vibrations": "calculated", "desorption": {"log10_prefactor_per_second_at_250_C": 17.4, "log10_rate_constant_per_second": {"r²SCAN+rVV10": [-18.1, -11.3, -6.7], "rev-vdW-DF2": [-14.0, -8.0, -3.9], "optB88-vdW": [-13.5, -7.6, -3.6], "spread": [4.6, 3.7, 3.1]}}}, "fastest_reaction_by_r²SCAN+rVV10_at_250_C": {"equation": "HfCl₄ → HfCl₃* + Cl*", "doubts": ["Some of these results are doubtful; see the notes after them."], "sort": "scission of its Hf–Cl bond", "lengths_at_its_top_Å": {"Hf–Cl, parting": 3.27}, "bader_charge_of_the_gas's_atoms_at_its_end_e": -1.16, "vibrations": "calculated", "log10_prefactor_per_second_at_250_C": 12.2, "notes_on_the_results": {"doubts": ["By r²SCAN+rVV10 at 250 °C its product mostly falls back, so its rate rests on the assumed further step, and would be higher if that is quicker, as when its parts move apart on the metal or one of them desorbs."]}}}, "Si₃N₄": {"cell": "1.16 nm², 105 atoms before the gas, 1×1 k-points and 510 eV", "whole_molecule": {"held_by": "2 bonds between its Hf and the face's N and 1 hydrogen bond between its Cl and the face's H", "shortest_distances_Å": {"its Hf to the face's N": 2.32, "its Cl to the face's H": 2.37}, "its_most_stretched_bond": "Hf–Cl, by 7%", "bader_charge_of_the_bound_molecule_e": -0.2, "binding_energy_eV": {"r²SCAN+rVV10": -2.08, "rev-vdW-DF2": -1.84, "optB88-vdW": -2.03, "HSE06-D3(BJ)": -2.35, "ωB97M-V": -2.29, "spread": "0.51 eV (25%)"}, "vibrations": "calculated", "desorption": {"log10_prefactor_per_second_at_250_C": 17.7, "log10_rate_constant_per_second": {"r²SCAN+rVV10": [-5.6, -1.1, 1.9], "rev-vdW-DF2": [-2.8, 1.1, 3.8], "optB88-vdW": [-5.0, -0.7, 2.3], "HSE06-D3(BJ)": [-8.9, -3.8, -0.3], "ωB97M-V": [-8.2, -3.2, 0.1], "spread": [6.1, 4.9, 4.1]}}}, "fastest_reaction_by_r²SCAN+rVV10_at_250_C": {"equation": "N–H* + HfCl₄ → N–HfCl₃* + HCl", "sort": "exchange of its Cl with the face's N–H", "lengths_at_its_top_Å": {"N–H, parting": 1.52, "Hf–Cl, parting": 4.18, "Hf–N, forming": 2.13}, "reaction_energy_with_the_by_product_in_the_gas_eV": {"r²SCAN+rVV10": -0.81, "rev-vdW-DF2": -0.64, "optB88-vdW": -0.76, "HSE06-D3(BJ)": -1.02, "ωB97M-V": -0.99, "spread": "0.38 eV (47%)"}, "desorption_barrier_of_the_by_product_eV": {"r²SCAN+rVV10": 0.48, "rev-vdW-DF2": 0.44, "optB88-vdW": 0.48, "HSE06-D3(BJ)": 0.49, "ωB97M-V": 0.37, "spread": "0.12 eV (25%)"}, "vibrations": "calculated", "log10_prefactor_per_second_at_250_C": 12.0}}}, "inhibitor_on_the_clean_surfaces": {"W(110)": {"cell": "1.13 nm², 64 atoms before the gas, 3×3 k-points and 570 eV", "whole_molecule": {"held_by": "8 bonds between its C and the face's W and 1 bond between its N and the face's W", "shortest_distances_Å": {"its C to the face's W": 2.15, "its N to the face's W": 2.28}, "its_most_stretched_bond": "C–C, by 7%", "bader_charge_of_the_bound_molecule_e": -1.3, "binding_energy_eV": {"r²SCAN+rVV10": -3.54, "optB88-vdW": -2.78}, "vibrations": "calculated", "desorption": {"log10_prefactor_per_second_at_250_C": 19.6, "log10_rate_constant_per_second": {"r²SCAN+rVV10": [-22.7, -14.6, -9.1], "rev-vdW-DF2": [-17.0, -10.0, -5.3], "optB88-vdW": [-13.7, -7.3, -3.0], "spread": [9.0, 7.3, 6.1]}}}, "fastest_reaction_by_r²SCAN+rVV10_at_250_C": {"equation": "FC₆H₄NH₂ → C₆H₅FN* + H*, by N–H scission", "doubts": ["Some of these results are doubtful; see the notes after them."], "sort": "scission of its N–H bond", "lengths_at_its_top_Å": {"N–H, parting": 1.39}, "bader_charge_of_the_gas's_atoms_at_its_end_e": -2.0, "vibrations": "calculated", "log10_prefactor_per_second_at_250_C": 13.5, "notes_on_the_results": {"doubts": ["By r²SCAN+rVV10 at 250 °C its H could return within a second, so its rate holds only if that H is carried off."]}}, "other_reactions": [{"equation": "FC₆H₄NH₂ → C₆H₅FN* + H*, by C–H scission"}]}, "Si₃N₄": {"cell": "1.16 nm², 105 atoms before the gas, 1×1 k-points and 570 eV", "whole_molecule": {"held_by": "2 hydrogen bonds between its H and the face's N", "shortest_distances_Å": {"its H to the face's N": 2.08}, "bader_charge_of_the_bound_molecule_e": -0.03, "binding_energy_eV": {"r²SCAN+rVV10": -0.89, "rev-vdW-DF2": -0.84, "optB88-vdW": -1.01, "HSE06-D3(BJ)": -0.99, "ωB97M-V": -0.91, "spread": "0.17 eV (19%)"}, "vibrations": "calculated", "desorption": {"log10_prefactor_per_second_at_250_C": 17.6, "log10_rate_constant_per_second": {"r²SCAN+rVV10": [8.2, 10.0, 11.2], "rev-vdW-DF2": [8.9, 10.5, 11.7], "optB88-vdW": [6.8, 8.9, 10.3], "HSE06-D3(BJ)": [7.0, 9.1, 10.4], "ωB97M-V": [8.0, 9.9, 11.1], "spread": [2.1, 1.6, 1.4]}}}, "fastest_reaction_by_r²SCAN+rVV10_at_250_C": {"equation": "FC₆H₄NH₂ → C₆H₅FN* + H*, by N–H scission, opening one of the face's Si–N bonds", "doubts": ["Some of these results are doubtful; see the notes after them."], "sort": "scission of its N–H bond", "lengths_at_its_top_Å": {"N–H, parting": 1.36, "N–Si, parting": 1.89, "H–N, forming": 1.26, "N–Si, forming": 2.04}, "bader_charge_of_the_gas's_atoms_at_its_end_e": -0.46, "vibrations": "calculated", "log10_prefactor_per_second_at_250_C": 12.1, "notes_on_the_results": {"doubts": ["Another proposed path, which might be lower, came to nothing in DFT."]}}, "other_reactions": [{"equation": "NH₂* + FC₆H₄NH₂ → C₆H₅FN* + NH₃", "r²SCAN+rVV10": {"reaction_energy_with_the_by_product_in_the_gas_eV": -0.26}}]}}, "inhibitor_layers": {"W(110)": {"form": "a layer of C₆H₅NF from FC₆H₄NH₂, held by N–W and C–W bonds (FC₆H₄NH₂ → C₆H₅NF* + ½ H₂)", "molecules_in_the_cell": 4, "molecules_per_nm2": 2.7, "height_Å": 3.5, "bonds_to_the_face": {"N–W": {"for_each_molecule": 1.8, "mean_Å": 2.19}, "C–W": {"for_each_molecule": 7.8, "mean_Å": 2.4}}, "share_of_the_face_hidden_from_above": 0.96, "widest_opening_from_above_Å": 1.0, "widest_opening_with_one_missing_Å": 4.8, "energy_of_adding_the_first_eV": {"r²SCAN+rVV10": -2.98, "rev-vdW-DF2": -2.66, "optB88-vdW": -2.44, "spread": "0.54 eV (18%)"}}, "Si₃N₄": {"no_layer": "No layer was built, since by r²SCAN+rVV10 the whole molecule leaves within a second even at 100 °C, and no reaction that was found would leave a lasting product within an hour at 1 kPa and up to 400 °C."}}, "precursor_on_a_layer_with_one_molecule_missing": {"W(110)": {"cell": "1.48 nm², with 123 atoms in the slab and its layer, 2×2 k-points and a cutoff of 570 eV", "not_searched": ["No further reaction was searched, since in the learned potential the precursor reacts freely with the face itself."], "whole_molecule": {"held_by": "bonding of its Hf to an inhibitor's N, bonding of its Cl to the face's W and bonding of its Hf to the face's W", "shortest_distances_Å": {"its Cl to the face's W": 2.57, "its Hf to an inhibitor's N": 2.27}, "height_of_its_Hf_above_the_undisturbed_layer's_highest_heavy_atom_Å": 0.3, "bader_charge_of_the_bound_molecule_e": -0.16, "binding_energy_eV": {"r²SCAN+rVV10": -1.97, "rev-vdW-DF2": -1.63, "optB88-vdW": -1.75, "spread": "0.34 eV (17%)"}, "vibrations": "estimated", "desorption": {"log10_prefactor_per_second_at_250_C": 18.3, "log10_rate_constant_per_second": {"r²SCAN+rVV10": [-4.4, -0.1, 2.9], "rev-vdW-DF2": [-0.4, 3.2, 5.6], "optB88-vdW": [-1.8, 2.0, 4.6], "spread": [4.0, 3.3, 2.7]}}}}}}